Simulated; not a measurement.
{"material": "Ir4Si5", "space_group": "P2_1/m (11)", "method": "Plane-wave PAW DFT in our DFT code, on a perfect, fully ordered crystal, which may really be disordered, or stable only at another pressure or temperature. The main method, r²SCAN, relaxed it at 0 K within its space group, and searched its primitive cell for a lower electronic or magnetic state. Its Fermi surface is in r²SCAN, PBEsol, LAK (the meta-GGA of Lebeda, Aschebrock and Kümmel), HSE06 and r²SCAN with spin–orbit coupling, all from that structure and any moments, with no further search. Spin–orbit coupling is left out unless it's named. The interpolated bands were cut into sheets at a row of energies, for a thermal mean at 295 K, and Chambers's formula was summed over the electrons' semiclassical orbits on them, without magnetic breakdown. Except in any section on phonons, the scattering isn't calculated. Every state is assumed to have either the same mean free path λ or the same relaxation time, whose size then cancels from the weak-field Hall coefficient.", "definitions": "The Hall tensor R is that of E = (R B) × J, and is negative for electrons. Its mean is a third of its trace. The Hall density is 1/|eR|, from that mean, and counts the carriers only for a single round pocket. ρλ is the resistivity times an equal path, and its mean is that of the mean conductivity. The Hall mobility is the size of the mean R over the mean resistivity, so in an anisotropic metal it mixes directions. It's left out where the anisotropy is extreme, or puts it above the mobility for every choice of axes. The ballistic conductance is per area of the named plane. x lies along a, y in the plane of a and b, and z at right angles to both.", "tests": "Our tests, as shares of a Hall tensor's largest component (or of 0.5e-10 m³/C, if that is more), for assumed scattering: in the main method, finer meshes and sheets moved about 4,000 metals' tensors at 0 K by a median 0.3%, about one in 100 by over 10%, and the worst by 56%. Our own sum over the triangles stands in for the orbits where the usual sheets failed, where ρλ differs over tenfold between directions, or where the tensors at 0 and 295 K lie very far apart. In PBEsol, VASP with BoltzTraP2 repeated 131 cells of up to 8 atoms within a median 2.5% for equal paths and 5% for equal times, though a tenth were over about 20% off, and the worst 73%. The finer settings moved the mean transverse magnetoresistance at 100 T nm by a median 0.3% of itself and up to 20%, where it's over 0.001%. HSE06's k-mesh is twice as coarse as the others', and neither it nor the phonons' meshes were tested.", "lab_check": "Our Hall coefficients missed their lab check, which was fixed beforehand for equal paths. In 15 nonmagnetic compounds at room temperature, two of them silicides and none an aluminide, the main method's differed from the measured ones by a median 59%, with one sign wrong, and 5 of 14 elements' signs were wrong too. For equal times the compounds' differed by 57%, with no sign wrong. With the phonons' own scattering they differed by 39%, with no sign wrong, in the 14 that gave a value. Most of the measurements are of films or were read off figures, and three doubtful ones were left out. Other studies of three of our worst misses, which we looked for only afterwards, differ from those used by up to tenfold and lie nearer to ours, so these figures may overstate our errors up to twofold.", "series": ["The Ir–Si system: Hall coefficients"], "doubts": ["Some of these results are doubtful; see the notes after them."], "with_the_phonons'_scattering": "Its phonons weren't calculated, so its stability is unchecked too.", "Hall_coefficient_at_295_K_for_assumed_scattering_1e-10_m3_C": {"r²SCAN": {"equal_mean_free_paths": {"xx": 4.19, "xz": 0.041, "yy": -20.7, "zx": 0.029, "zz": 4.17, "mean": -4.13}, "equal_relaxation_times": {"xx": 2.24, "xz": 0.722, "yy": -21.7, "zx": 0.448, "zz": 2.57, "mean": -5.64}}, "PBEsol": {"equal_mean_free_paths": {"xx": 4.01, "xz": 0.113, "yy": -18.4, "zx": 0.078, "zz": 4.05, "mean": -3.46}, "equal_relaxation_times": {"xx": 2.04, "xz": 0.775, "yy": -21.6, "zx": 0.484, "zz": 2.46, "mean": -5.69}}, "LAK": {"equal_mean_free_paths": {"xx": 4.29, "xz": 0.013, "yy": -21.9, "zx": 0.012, "zz": 4.24, "mean": -4.46}, "equal_relaxation_times": {"xx": 2.34, "xz": 0.696, "yy": -21.6, "zx": 0.437, "zz": 2.63, "mean": -5.55}}, "HSE06": {"equal_mean_free_paths": {"xx": 4.54, "xz": 0.004, "yy": -26.0, "zx": 0.014, "zz": 4.37, "mean": -5.7}, "equal_relaxation_times": {"xx": 3.19, "xz": 0.468, "yy": -22.3, "zx": 0.278, "zz": 3.27, "mean": -5.28}}, "r²SCAN with spin–orbit coupling": {"equal_mean_free_paths": {"xx": 4.24, "xz": -0.001, "yy": -21.9, "zx": -0.001, "zz": 4.23, "mean": -4.49}, "equal_relaxation_times": {"xx": 2.42, "xz": 0.763, "yy": -23.6, "zx": 0.464, "zz": 2.55, "mean": -6.2}}}, "its_mean_for_equal_paths": {"sign": "All 5 methods with a value have it negative, though they share that assumption.", "range_across_methods_1e-10_m3_C": 2.24, "as_percent_of_their_mean_size": 50.0}, "from_that_mean": {"r²SCAN": {"sign": "as of electrons", "Hall_density_1e22_per_cm3": 1.51, "Hall_density_per_atom": 0.219, "Hall_mobility_for_each_nm_of_path_cm2_V_s": 1.42}, "PBEsol": {"sign": "as of electrons", "Hall_density_1e22_per_cm3": 1.81, "Hall_density_per_atom": 0.262, "Hall_mobility_for_each_nm_of_path_cm2_V_s": 1.2}, "LAK": {"sign": "as of electrons", "Hall_density_1e22_per_cm3": 1.4, "Hall_density_per_atom": 0.203, "Hall_mobility_for_each_nm_of_path_cm2_V_s": 1.53}, "HSE06": {"sign": "as of electrons", "Hall_density_1e22_per_cm3": 1.1, "Hall_density_per_atom": 0.159, "Hall_mobility_for_each_nm_of_path_cm2_V_s": 1.92}, "r²SCAN with spin–orbit coupling": {"sign": "as of electrons", "Hall_density_1e22_per_cm3": 1.39, "Hall_density_per_atom": 0.201, "Hall_mobility_for_each_nm_of_path_cm2_V_s": 1.54}}, "by_band_in_r²SCAN_for_equal_paths": {"about": "The bands near the Fermi level, upwards in energy, but for those with next to no part. Two that a screw axis sticks together on a face of the zone count as one.", "bands": [{"percent_of_the_conductivity": 57.5, "part_of_the_mean_Hall_coefficient_1e-10_m3_C": -4.2}, {"percent_of_the_conductivity": 42.5, "part_of_the_mean_Hall_coefficient_1e-10_m3_C": 0.067}]}, "magnetoresistance": {"about": "The rise of the resistivity in a field, in % and to no finer than 0.001, for equal paths. It depends only on the field times the path. A mean is over fields and currents along x, y and z. These values have no lab check.", "transverse_mean": {"r²SCAN": {"100 T nm": 1.2, "1000 T nm": 32.0}, "PBEsol": {"100 T nm": 1.2, "1000 T nm": 33.0}, "LAK": {"100 T nm": 1.1, "1000 T nm": 32.0}, "HSE06": {"100 T nm": 1.1, "1000 T nm": 34.0}, "r²SCAN with spin–orbit coupling": {"100 T nm": 0.86, "1000 T nm": 31.0}}, "longitudinal_mean": {"r²SCAN": {"100 T nm": 0.36, "1000 T nm": 9.3}, "PBEsol": {"100 T nm": 0.4, "1000 T nm": 10.0}, "LAK": {"100 T nm": 0.33, "1000 T nm": 8.8}, "HSE06": {"100 T nm": 0.25, "1000 T nm": 7.1}, "r²SCAN with spin–orbit coupling": {"100 T nm": 0.24, "1000 T nm": 8.4}}, "in_r²SCAN_at_100_T_nm": {"field along x": {"current along x": 0.26, "current along y": 0.037, "current along z": 1.2}, "field along y": {"current along x": 0.22, "current along y": 0.045, "current along z": 4.8}, "field along z": {"current along x": 0.64, "current along y": 0.053, "current along z": 0.77}}}, "Fermi_surface": {"r²SCAN": {"rho_lambda_1e-16_ohm_m2": {"xx": 49.0, "xz": -5.88, "yy": 14.7, "zx": -5.88, "zz": 68.9, "mean": 29.0}, "mean_speed_1e5_m_s": 7.38, "ballistic_conductance_1e15_S_m2": {"(001)": 0.134, "(100)": 0.171, "(010)": 0.374, "(110)": 0.355, "(101)": 0.163, "(011)": 0.369, "(111)": 0.346}}, "PBEsol": {"rho_lambda_1e-16_ohm_m2": {"xx": 48.1, "xz": -5.75, "yy": 14.7, "zx": -5.75, "zz": 66.4, "mean": 28.8}, "mean_speed_1e5_m_s": 6.86, "ballistic_conductance_1e15_S_m2": {"(001)": 0.138, "(100)": 0.175, "(010)": 0.374, "(110)": 0.356, "(101)": 0.167, "(011)": 0.369, "(111)": 0.347}}, "LAK": {"rho_lambda_1e-16_ohm_m2": {"xx": 49.8, "xz": -5.77, "yy": 14.6, "zx": -5.77, "zz": 69.5, "mean": 29.1}, "mean_speed_1e5_m_s": 7.49, "ballistic_conductance_1e15_S_m2": {"(001)": 0.132, "(100)": 0.169, "(010)": 0.374, "(110)": 0.354, "(101)": 0.161, "(011)": 0.368, "(111)": 0.345}}, "HSE06": {"rho_lambda_1e-16_ohm_m2": {"xx": 51.4, "xz": -5.48, "yy": 14.5, "zx": -5.48, "zz": 78.3, "mean": 29.6}, "mean_speed_1e5_m_s": 8.85, "ballistic_conductance_1e15_S_m2": {"(001)": 0.121, "(100)": 0.162, "(010)": 0.38, "(110)": 0.352, "(101)": 0.153, "(011)": 0.37, "(111)": 0.341}}, "r²SCAN with spin–orbit coupling": {"rho_lambda_1e-16_ohm_m2": {"xx": 48.9, "xz": -5.5, "yy": 14.7, "zx": -5.5, "zz": 72.3, "mean": 29.2}, "mean_speed_1e5_m_s": 7.05, "ballistic_conductance_1e15_S_m2": {"(001)": 0.127, "(100)": 0.168, "(010)": 0.373, "(110)": 0.354, "(101)": 0.159, "(011)": 0.368, "(111)": 0.345}}}, "at_0_K": {"Hall_coefficient_1e-10_m3_C": {"r²SCAN": {"equal_mean_free_paths": {"xx": 4.22, "xz": 0.019, "yy": -21.3, "zx": 0.013, "zz": 4.2, "mean": -4.3}, "equal_relaxation_times": {"xx": 2.23, "xz": 0.731, "yy": -21.9, "zx": 0.453, "zz": 2.57, "mean": -5.7}}}, "largest_change_of_a_component_with_finer_meshes_and_sheets_in_r²SCAN": {"equal_mean_free_paths": {"1e-10_m3_C": 0.01, "percent_of_the_largest_component": 0.0}, "equal_relaxation_times": {"1e-10_m3_C": 0.057, "percent_of_the_largest_component": 0.3}}}, "copper_calculated_likewise": {"Hall_coefficient_at_295_K_1e-10_m3_C": {"with_the_phonons'_scattering": {"r²SCAN": -0.399, "PBEsol": -0.389, "RPBE": -0.477}, "equal_mean_free_paths": {"r²SCAN": -0.357, "PBEsol": -0.358, "LAK": -0.35, "HSE06": -0.375}, "equal_relaxation_times": {"r²SCAN": -0.452, "PBEsol": -0.453, "LAK": -0.444, "HSE06": -0.472}}, "transverse_magnetoresistance_at_100_T_nm_percent": {"r²SCAN": 0.027, "PBEsol": 0.027, "LAK": 0.027, "HSE06": 0.028}}, "structure_in_r²SCAN": {"conventional_cell": {"lengths_A": [5.9115, 3.6218, 12.3767], "angles_deg": [90.0, 100.13, 90.0]}, "primitive_vectors_A": [[5.9115, 0.0, 0.0], [0.0, 3.6218, 0.0], [-2.1767, 0.0, 12.1838]], "fractional_sites": [["Ir", 0.1042, 0.25, 0.2733], ["Ir", 0.8958, 0.75, 0.7267], ["Ir", 0.2174, 0.25, 0.0489], ["Ir", 0.7826, 0.75, 0.9511], ["Ir", 0.2946, 0.25, 0.7305], ["Ir", 0.7054, 0.75, 0.2695], ["Ir", 0.2995, 0.25, 0.5008], ["Ir", 0.7005, 0.75, 0.4992], ["Si", 0.0295, 0.25, 0.8584], ["Si", 0.9705, 0.75, 0.1416], ["Si", 0.4677, 0.25, 0.2246], ["Si", 0.5323, 0.75, 0.7754], ["Si", 0.4942, 0.25, 0.922], ["Si", 0.5058, 0.75, 0.078], ["Si", 0.6436, 0.25, 0.6371], ["Si", 0.3564, 0.75, 0.3629], ["Si", 0.8917, 0.25, 0.4256], ["Si", 0.1083, 0.75, 0.5744]]}, "notes_on_the_results": {"doubts": ["In HSE06 the program warned of a possible lower state, with a gap or unpaired spins, though true metals can get that warning too. None was searched for.", "In r²SCAN its ρλ differs 4.8-fold between directions, so a polycrystal's Hall coefficient can lie far from this mean."]}, "run_times": ["r²SCAN relaxation of the crystal, with a search for lower electronic states, in our DFT code (18 atoms): 753 s on 32 vCPUs (Intel Xeon).", "r²SCAN Fermi sheets at 295 K, with their orbits in a magnetic field, in our DFT code (18 atoms): 238 s on 16 vCPUs (Intel Xeon).", "r²SCAN Fermi sheets at 0 K, with their orbits in a magnetic field, in our DFT code, 2 runs (18 atoms): 50 to 373 s each on 16 vCPUs (AMD EPYC, Intel Xeon).", "PBEsol Fermi sheets at 295 K, with their orbits in a magnetic field, in our DFT code (18 atoms): 194 s on 16 vCPUs (AMD EPYC 9755).", "LAK Fermi sheets at 295 K, with their orbits in a magnetic field, in our DFT code (18 atoms): 78 s on 16 vCPUs (AMD EPYC 9R45).", "HSE06 Fermi sheets at 295 K, with their orbits in a magnetic field, in our DFT code (18 atoms): 231 s on 16 vCPUs (Intel Xeon).", "r²SCAN with spin–orbit coupling Fermi sheets at 295 K, with their orbits in a magnetic field, in our DFT code (18 atoms): 212 s on 16 vCPUs (AMD EPYC 9R45)."]}